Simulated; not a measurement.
{"formula": "Na6FeBr6Cl2", "space_group": "Fm-3m", "property": "refractive index and optical absorption", "method": {"name": "r²SCAN+U+rVV10 by independent particles, moved to HSE06's gap, without excitons, local fields, phonons or spin–orbit coupling", "program": "dft", "known_error": "We have no test on magnets, and in our tests on 54 other crystals with direct gaps over 1.2 eV, it missed the refractive index measured below the gap by 3% on average."}, "notes": ["In a magnet one shift for all transitions is crude, and those within an ion's own shell, which colour many such crystals, are missing. Its magnetic order, with its orbitals, has less symmetry than the given structure, and so adds to any difference between polarisations. Domains, or warmth, would average that part out.", "The onsets share the error of HSE06's gap. In our tests on 44 magnetic insulators of 3d metals, HSE06 missed the measured gap, mostly an edge of absorption, by 0.7 eV on average, and was usually too wide.", "The remaining notes are on the crystal's structure and ground state.", "In our tests on five chlorides and bromides, the gap in r²SCAN with a U was up to 1.5 eV too narrow.", "r²SCAN+U+rVV10 can choose the wrong magnetic order, or give one to a crystal that really has none."], "caution": "Some of these results are doubtful; see the notes after them.", "values": {"refractive_index_at_long_wavelengths": 1.71, "electronic_permittivity": 2.92, "refractive_index_at_589_nm": 1.74, "abbe_number": 35, "onset_of_direct_absorption_at_1_per_μm_eV": 4.66, "onset_above_band_gap_eV": 0.77, "onset_of_direct_absorption_at_10_per_μm_eV": 5.2, "direct_absorption_at_589_nm_per_μm": 0, "efficiency_of_an_ideal_solar_cell_0.5_μm_thick_by_direct_absorption_percent": 0.0}, "structure": {"cell": {"a": 11.507}, "sites": [["Na", "24d", 0, 0.25, 0.25], ["Fe", "4a", 0, 0, 0], ["Br", "24e", 0.2325, 0, 0], ["Cl", "8c", 0.25, 0.25, 0.25]], "relaxed_in": "r²SCAN+U+rVV10 (U = 2.5 eV on Fe)", "starting_structure": "a calculated one, made by putting other elements into a structure from the Materials Project or the Crystallography Open Database and relaxing it with the learned potential PET-OMat"}, "ground_state": {"method": "r²SCAN+U+rVV10", "program": "dft", "energy_above_hull_meV_per_atom": 14, "magnetic_order": "antiferromagnetic"}, "notes_on_the_results": {"notes": ["Every transition is moved up by 0.65 eV, which makes the least direct gap 3.89 eV, as in HSE06. That is also its band gap.", "The transition across r²SCAN+U+rVV10's least direct gap is forbidden or nearly so: its Kane energy 2|p|²/m is under 0.01 eV. No transition at that point up to 3.0 eV higher has a mean Kane energy of 1 eV.", "Direct absorption that is under 1 per μm, but can still matter in a thick piece, begins at the least direct gap of 3.89 eV.", "Some polarisation reaches 1 per μm at 4.25 eV, but from 4.27 to 4.64 eV none does, and only at 4.71 eV do they all. In between, the strongest absorption falls back to 0.06 per μm, at 4.53 eV.", "Up to 11 eV, the mean ε₂, smoothed by 0.1 eV, has peaks of 0.70 at 5.3 eV, 1.2 at 6.5 eV and 5.0 at 9.5 eV.", "The order of its spins splits polarisations that the given structure makes alike, so the spread of the onsets is unsure, and the birefringence may owe something to that order.", "A weaker band lies below the main absorption, and the onset at 1 per μm may be either's.", "The remaining notes are on the crystal's structure and ground state.", "The spins lie 8.1 Å or more apart and hardly couple, so they would be paramagnetic at all but the lowest temperatures."]}, "run_times": {"this_property": ["HSE06 single point with band energies (30 atoms, 8 k-points, bands at 3 k-points, spin-polarised): 69 s on 32 vCPUs (Intel Xeon).", "r²SCAN+U+rVV10 single point with independent-particle optics (30 atoms, 64 k-points, 274 bands, k·p interpolation between the k-points, spin-polarised): 6.2 min on 16 vCPUs (Intel Xeon).", "r²SCAN+U+rVV10 single point with independent-particle optics (30 atoms, 64 k-points, 1 k-point for the optics, 70 empty bands, spin-polarised): 2.3 min on 16 vCPUs (Intel Xeon).", "Together these used 2.9 vCPU-hours."]}}